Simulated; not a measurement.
{"formula": "LiTl3F6", "space_group": "Fm-3m", "property": "band gap", "method": {"name": "HSE06, without phonons or spin–orbit coupling, but for the values that name the coupling", "program": "dft"}, "notes": ["The change that spin–orbit coupling makes to the gap is from HSE06 made self-consistent with it."], "values": {"band_gap_eV": 4.31, "gap_type": "direct", "valence_top_at": "X", "conduction_bottom_at": "X", "least_direct_gap_eV": 4.31, "band_gap_with_spin_orbit_eV": 4.26, "least_direct_gap_with_spin_orbit_eV": 4.26}, "structure": {"cell": {"a": 8.49}, "sites": [["Li", "4a", 0, 0, 0], ["Tl", "4b", 0.5, 0.5, 0.5], ["Tl", "8c", 0.25, 0.25, 0.25], ["F", "24e", 0.244, 0, 0]], "relaxed_in": "r²SCAN", "starting_structure": "a calculated one from the Alexandria database"}, "ground_state": {"method": "r²SCAN", "program": "dft", "energy_above_hull_meV_per_atom": 10, "band_gap_eV": 3.53, "band_gap_with_spin_orbit_eV": 3.48, "magnetic_order": "none"}, "notes_on_the_results": {"on_the_method": {"known_error": "In our tests on ten ionic halides to which it gave 4 to 6 eV, HSE06 was 1.1 to 2.6 eV narrower than the measured band gap."}}, "run_times": {"this_property": ["HSE06 single point with band energies, 3 runs (10 atoms, 3×3×3 k-mesh): from 4 s (bands at 1 k-point) to 8 s (bands at 3 k-points) on 16 vCPUs, summing to 19 s.", "HSE06+SOC single point with band energies (10 atoms, 3×3×3 k-mesh, bands at 1 k-point): 32 s on 16 vCPUs (Intel Xeon).", "Together these used 14 vCPU-minutes."]}}